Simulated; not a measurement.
{"formula": "Ti2RuIr", "space_group": "P4/mmm", "property": "plasma frequency and Fermi velocity", "method": {"name": "r²SCAN", "program": "The DFT code and BoltzTraP2 26.3.1", "known_error": "In our tests on 28 metals, its plasma frequencies missed the measured ones by 13% in the median and were mostly too high, most of all in the magnets Fe and FeSn, at 1.7 and 2.6 times the measured."}, "notes": ["BoltzTraP2 interpolated the bands from 756 irreducible k-points. The sums over the Fermi surface are at 300 K, without spin–orbit coupling. The plasma frequency is Drude's, unscreened. All electrons are taken to have one mean free path λ, which isn't calculated. Correlations that make electrons heavier are left out."], "values": {"plasma_frequency_eV": 4.92, "rms_fermi_velocity_1e5_m_per_s": 4.52, "resistivity_times_mean_free_path_1e-16_ohm_m2": 9.94, "lowest_plasma_frequency_eV": 4.33, "highest_plasma_frequency_eV": 5.94, "resistivity_times_mean_free_path_along_best_axis_1e-16_ohm_m2": 6.71, "resistivity_times_mean_free_path_along_worst_axis_1e-16_ohm_m2": 13.1}, "structure": {"cell": {"a": 4.287, "c": 3.184}, "sites": [["Ti", "2e", 0, 0.5, 0.5], ["Ru", "1a", 0, 0, 0], ["Ir", "1c", 0.5, 0.5, 0]], "relaxed_in": "r²SCAN", "starting_structure": "a calculated one from the Open Quantum Materials Database"}, "ground_state": {"method": "r²SCAN", "program": "dft", "energy_above_hull_meV_per_atom": 31, "magnetic_order": "none"}, "notes_on_the_results": {"notes": ["The plasma frequency is 4.33 eV in the ab plane and 5.94 along c, with a root mean square of 4.92. On their own k-mesh, these sums have 0.67 states per eV and atom at the Fermi level.", "The resistivity times λ is 13.1 × 10⁻¹⁶ Ω m² in the ab plane and 6.71 along c, with a harmonic mean of 9.94.", "The remaining notes are on the crystal's structure and ground state.", "The crystal's relaxation began in space group Cmmm with 8 atoms in the primitive cell, and ended within 0.03 Å of the higher symmetry of space group P4/mmm."]}, "run_times": {"this_property": ["r²SCAN single point with band energies, 5 runs (4 atoms, 768 k-points): from 7 s (bands at 135 k-points) to 13 s (bands at 756 k-points) on 4 vCPUs, summing to 49 s.", "BoltzTraP2, band interpolation and Boltzmann transport, 3 runs (4 atoms): from 9 s (8 bands, 135 irreducible k-points) to 10 s (9 bands, 756 irreducible k-points) on 4 vCPUs (AMD EPYC), summing to 29 s.", "Together these used 5.2 vCPU-minutes."]}}